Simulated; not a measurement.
{"series": "Loss of NiPr2 from As(NiPr2)Z2 as a radical, in the gas", "what_changes": "the ligand Z, which stays", "about": "These values are gathered from the members' own records, and the series may have further members that aren't given here. A pair of members is compared in the methods that have both. The methods disagree on it if two put it in opposite orders, each by more than any stated margin, and it's otherwise too close to tell if one is within that margin. Signs are counted likewise. A percentage is null where the mean size is within the margin. Agreement between methods doesn't show that they're right.", "quantities": [{"quantity": "the reaction's enthalpy at 298 K, in kJ/mol", "methods_and_checks": ["Single points, in Gaussian bases, on PBE0-D3(BJ) structures, with shared vibrational and spin–orbit terms. CCSD(T) is in a triple-zeta basis, with MP2's correction to quadruple zeta. A member may never have been made. The check that follows covers only the members that are marked as within it. On 36 measured main-group bond enthalpies (nearly all to H, halogens or alkyls, and none of them to Ga or In), ωB97M-V is off by a mean of 10 kJ/mol (3.1%), and passes the marks that were set beforehand."], "members": [{"member": "AsH2(NiPr2) (Z = H)", "ωB97M-V": 211.2, "PBE0-D3(BJ)": 204.9, "r²SCAN-D4": 186.8, "ωB97M(2)": 221.7, "CCSD(T)": 214.7}, {"member": "AsMe2(NiPr2) (Z = Me)", "ωB97M-V": 229.8, "PBE0-D3(BJ)": 219.7, "r²SCAN-D4": 201.8, "ωB97M(2)": 239.9, "CCSD(T)": 233.4}, {"member": "AsCl2(NiPr2) (Z = Cl)", "ωB97M-V": 244.7, "PBE0-D3(BJ)": 236.3, "r²SCAN-D4": 221.4, "ωB97M(2)": 256.4, "CCSD(T)": 249.7}, {"member": "As(NiPr2)3 (Z = NiPr2, diisopropylamido)", "ωB97M-V": 209.2, "PBE0-D3(BJ)": 190.0, "r²SCAN-D4": 166.6, "ωB97M(2)": 209.7}], "agreement": {"margin": 4.0, "all methods": {"on_each_member's_sign": {"agree": 4, "disagree": 0}, "on_each_pair's_order": {"agree": 5, "disagree": 0, "too_close_to_tell": 1}}, "PBE0-D3(BJ) against ωB97M-V": {"on_each_member's_sign": {"agree": 4, "disagree": 0}, "on_each_pair's_order": {"agree": 5, "disagree": 0, "too_close_to_tell": 1}, "mean_difference": -11.0, "mean_absolute_difference_as_percent_of_the_mean_size": 4.9, "mean_absolute_difference_in_changes_between_members_as_percent_of_their_mean_size": 32.3}, "r²SCAN-D4 against ωB97M-V": {"on_each_member's_sign": {"agree": 4, "disagree": 0}, "on_each_pair's_order": {"agree": 5, "disagree": 0, "too_close_to_tell": 1}, "mean_difference": -29.6, "mean_absolute_difference_as_percent_of_the_mean_size": 13.2, "mean_absolute_difference_in_changes_between_members_as_percent_of_their_mean_size": 49.2}, "ωB97M(2) against ωB97M-V": {"on_each_member's_sign": {"agree": 4, "disagree": 0}, "on_each_pair's_order": {"agree": 5, "disagree": 0, "too_close_to_tell": 1}, "mean_difference": 8.2, "mean_absolute_difference_as_percent_of_the_mean_size": 3.7, "mean_absolute_difference_in_changes_between_members_as_percent_of_their_mean_size": 27.2}, "CCSD(T) against ωB97M-V": {"on_each_member's_sign": {"agree": 3, "disagree": 0}, "on_each_pair's_order": {"agree": 3, "disagree": 0}, "mean_difference": 4.03, "mean_absolute_difference_as_percent_of_the_mean_size": 1.8, "mean_absolute_difference_in_changes_between_members_as_percent_of_their_mean_size": 4.5}}}, {"quantity": "the length of the bond that breaks, in Å", "methods_and_checks": ["Relaxed in PBE0-D3(BJ), in the DFT code. On 33 measured gas-phase bond lengths, PBE0-D3(BJ) is off by a mean of 0.009 Å (0.5%), and passes the marks that were set beforehand."], "members": [{"member": "AsH2(NiPr2) (Z = H)", "PBE0-D3(BJ)": 1.841}, {"member": "AsMe2(NiPr2) (Z = Me)", "PBE0-D3(BJ)": 1.842}, {"member": "AsCl2(NiPr2) (Z = Cl)", "PBE0-D3(BJ)": 1.787}, {"member": "As(NiPr2)3 (Z = NiPr2, diisopropylamido)", "PBE0-D3(BJ)": 1.854}]}]}